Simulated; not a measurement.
{"material": "amorphous Ta₂O₅", "defect": "C in place of Ta", "method": "These results are calculated by density functional theory, in the hybrid HSE06 unless a key names another functional. The film is modelled by 6 periodic cells, with no surface, which were chosen from 8 for a low energy and a wide gap. First the learned potential PET-MAD-S 1.6 quenched them from the melt at about 70 K/ps, with springs to keep hot anions from pairing. r²SCAN then aged each by keeping whichever of over 100 local disturbances lowered it, and r²SCAN+rVV10 relaxed it to zero stress. Plain r²SCAN then relaxed its atoms once more. Each site is a random Ta atom of a cell. The film only relaxes about the defect, and isn't melted or annealed with it, so an impurity that was there during growth may be bonded otherwise. Our plane-wave PAW DFT code relaxed each charge at fixed volume and spin, first in r²SCAN (500 eV) from distorted starts and from the neighbouring charges' structures, and then in HSE06 (450 eV) from the best of those, at Γ. Spin–orbit coupling and zero-point motion are left out. Charged cells have Kumagai and Oba's correction, and vertical levels that of Gake et al., both in our own code, with the film's dielectric constants from perturbation theory in r²SCAN, at Γ in one to three of its cells.", "known_error": "In our tests, mostly on vacancies, H and main-group guests in oxides and nitrides, a site's thermodynamic level in HSE06 moved by 0.05 eV in VASP at the same structures (root mean square), by 0.2 in a cell four times as large, and by 0.2 with 60% more starts, which moved a mean of six sites by 0.1. Most hardly moved, and a few by 1 eV or more. Those starts moved HSE06's vertical levels by 0.4 eV, and formation energies in both HSE06 and r²SCAN by 0.2, apart from two sites in Si₃N₄. Where we compared them, HSE06's gaps of such cells lay from about 1.5 eV under measured ones (SiO₂ and AlN) to about 1 over (Nb₂O₅), so whether a level near an edge is in a real film's gap isn't settled.", "check_against_measurements": "In HSE06, eleven vertical levels in amorphous oxides were 0.9 eV from measured absorption, photoemission and detrapping energies (root mean square), which misses our bar of 0.6, though an absorption also has the attraction that these leave out. The error in a change was 1.2 eV, against 2.1 for predicting none. HSE06's thermodynamic levels in two silicate glasses failed against redox potentials in melts: under 80% of pairs were in order, and changes were worse than predicting none. A melt compensates each charge and these cells don't, and the errors follow the defect's charge, by about 1 eV for each unit.", "definitions": "A level is the Fermi level at which two relaxed charges are equal in energy, whatever barrier lies between them. A vertical level keeps the atoms of its first charge, and has no attraction between electron and hole. Each method's edges are its own highest filled and lowest empty levels of the same cell with nothing added. They can be tail states, and they and the film's own traps can lie on the miscoordinated atoms that a fast quench leaves. U is the level at which a charge gains an electron less that at which it loses one. It is given only at sites where every carrier is on or beside the defect, and the spin on the C changes in both steps with no bond between anions made or broken, so its mean needn't be the difference of the mean levels. A carrier counts as spread if under about half of it lies in a sphere of 15 atoms' volume. So small a cell can't hold a shallow, hydrogen-like state. A state with no unpaired electron is spin-restricted. Each method has its own state of each charge, which is the lowest that it found, except that one with a spread carrier has to be 0.7 eV lower to count, and one with a carrier trapped elsewhere 0.5 eV. Charges that weren't tried can be lower, as the film itself can trap further carriers. A bond is any contact within 0.45 Å of the covalent radii's sum that no third atom bridges at over 80°. Formation energies have the Fermi level at the method's own valence edge, and exchange atoms with graphite and bcc Ta. They leave out what the glass itself gained, where undoing the defect shows a gain. If the C held all the change, its formal valence would be the charge plus 5. An atom's spin or share is that in its Voronoi cell.", "charges_tried": ["0", "−1", "−2", "−3"], "site": "5 of 6", "place_angstrom": [4.51, 6.12, 1.58], "bonds_of_the_Ta_that_was_there_in_r2scan": "O at 1.84, O at 1.89, O at 1.93, O at 2.00, O at 2.12, O at 2.23 Å", "the_host_cells_atoms_by_number_of_bonds_in_r2scan": {"O": {"2": 46, "3": 28, "4": 1}, "Ta": {"5": 4, "6": 22, "7": 4}}, "structure_before_relaxing_made_from_the_r2scan_host": {"lattice_angstrom": [[11.188, -0.169, 0.145], [-0.169, 11.082, -0.002], [0.145, -0.003, 11.201]], "positions_angstrom": {"O1": [6.1, 0.51, 3.44], "O2": [3.11, 2.19, 7.35], "O3": [4.38, 4.87, 0.02], "O4": [6.13, 5.09, 5.58], "O5": [0.82, 10.47, 2.0], "O6": [4.6, 9.61, 4.82], "O7": [9.09, 10.78, 1.97], "O8": [0.57, 0.98, 8.39], "O9": [0.73, 4.13, 7.54], "O10": [9.71, 7.68, 3.4], "O11": [3.5, 2.63, 1.59], "O12": [9.59, 8.35, 9.29], "O13": [4.01, 9.97, 1.25], "O14": [8.76, 10.92, 9.41], "O15": [4.6, 9.09, 10.07], "O16": [3.33, 5.51, 2.93], "O17": [3.1, 0.1, 9.02], "O18": [5.71, 1.5, 1.23], "O19": [4.59, 2.23, 10.13], "O20": [6.05, 4.83, 8.09], "O21": [6.39, 0.8, 9.21], "O22": [9.71, 0.14, 6.88], "O23": [9.81, 6.3, 5.38], "O24": [10.11, 3.0, 6.06], "O25": [3.86, 6.84, 5.2], "O26": [0.37, 4.98, 4.87], "O27": [10.15, 3.55, 3.37], "O28": [6.95, 10.17, 12.5], "O29": [2.79, 3.98, 9.33], "O30": [-0.03, 6.55, 7.56], "O31": [8.14, 2.35, 8.05], "O32": [9.14, 8.61, 0.85], "O33": [0.93, 9.66, 8.52], "O34": [7.57, 3.11, 5.21], "O35": [7.09, 9.66, 7.77], "O36": [0.01, 6.6, 10.35], "O37": [0.49, 1.55, 3.14], "O38": [0.89, 6.17, 2.88], "O39": [8.79, 1.08, 3.94], "O40": [1.52, 7.44, 5.15], "O41": [5.89, 5.18, 2.36], "O42": [2.36, 9.25, 3.44], "O43": [8.45, 7.59, 7.0], "O44": [1.82, 1.86, 10.88], "O45": [2.09, 7.64, 9.39], "O46": [1.74, 10.23, 5.74], "O47": [2.69, 7.3, 1.06], "O48": [7.92, 6.28, 9.79], "O49": [4.79, 10.83, 7.16], "O50": [7.19, 0.45, 6.14], "O51": [6.9, 3.79, 10.48], "O52": [0.43, 8.21, 1.3], "O53": [1.65, 4.66, 0.56], "O54": [2.71, 4.32, 5.5], "O55": [5.72, 6.98, 11.16], "O56": [10.16, 5.57, 1.59], "O57": [7.99, 1.14, 0.3], "O58": [3.09, 0.8, 3.71], "O59": [7.5, 2.82, 2.52], "O60": [0.53, 1.07, 5.44], "O61": [8.24, 5.35, 3.58], "O62": [7.25, 9.03, 10.39], "O63": [5.06, 3.07, 3.88], "O64": [3.33, 8.65, 7.23], "O65": [7.87, 9.23, 5.02], "O66": [10.68, -0.37, -0.19], "O67": [5.18, 7.85, 2.11], "O68": [5.91, 7.12, 8.54], "O69": [3.61, 5.64, 7.52], "O70": [5.64, 2.48, 7.24], "O71": [10.62, 9.77, 4.23], "O72": [2.04, 9.85, 10.88], "O73": [10.64, 8.9, 6.71], "O74": [8.71, 4.79, 7.34], "O75": [5.92, 7.94, 6.22], "Ta76": [8.67, 10.23, 11.2], "Ta77": [4.54, 1.67, 2.87], "Ta78": [6.48, 2.0, 10.72], "Ta79": [6.83, 4.14, 3.71], "Ta80": [2.9, 3.38, -0.1], "Ta81": [3.0, 8.69, 5.35], "Ta82": [2.57, 3.99, 7.44], "Ta83": [1.21, 0.3, 10.06], "Ta84": [7.77, 7.99, 8.67], "Ta85": [10.18, 5.46, 3.55], "Ta86": [0.65, 6.26, 0.85], "Ta87": [8.11, 0.46, 7.83], "Ta88": [3.06, 9.19, 9.05], "Ta89": [5.53, 8.94, 0.55], "Ta90": [11.35, 10.69, 7.07], "Ta91": [5.21, 6.3, 6.72], "Ta92": [6.24, 5.57, 9.9], "Ta93": [7.18, 3.6, 6.96], "Ta94": [10.26, 9.18, 2.29], "Ta95": [4.57, 1.22, 8.19], "Ta96": [10.3, 2.02, 4.45], "Ta97": [7.61, 0.88, 2.38], "Ta98": [10.47, 4.8, 6.7], "Ta99": [0.14, 7.77, 8.89], "Ta100": [9.44, 8.26, 5.37], "Ta101": [1.36, 0.01, 3.9], "Ta102": [2.2, 5.79, 4.43], "Ta103": [6.16, 9.85, 5.91], "Ta104": [2.3, 9.15, 1.49], "C105": [4.51, 6.12, 1.58]}}, "gap_in_hse06_ev": 4.89, "gap_in_r2scan_ev": 3.77, "levels": [{"charges": "0/−1", "above_valence_edge_in_hse06_ev": 0.63, "below_conduction_edge_in_hse06_ev": 4.26, "above_valence_edge_in_r2scan_ev": 0.03, "notes_on_hse06": ["Here the spin changes on the atoms beside the C, and hardly on the C itself."]}, {"charges": "−1/−2", "above_valence_edge_in_hse06_ev": 4.62, "below_conduction_edge_in_hse06_ev": 0.27, "above_valence_edge_in_r2scan_ev": 3.77, "notes_on_hse06": ["Here a carrier lies mainly on the film's atoms beyond the defect's first neighbours at charge −2, in a trap that the film has anyway or that the defect made."]}, {"charges": "−2/−3", "above_valence_edge_in_hse06_ev": 5.23, "below_conduction_edge_in_hse06_ev": -0.35, "above_valence_edge_in_r2scan_ev": 4.29, "notes_on_hse06": ["Here it lies above the conduction edge, so charge −3 is at best metastable.", "Here a carrier lies mainly on the film's atoms beyond the defect's first neighbours at charge −2, in a trap that the film has anyway or that the defect made."]}], "vertical_levels": [{"from_charge": "0", "to_charge": "−1", "above_valence_edge_in_hse06_ev": 2.36, "below_conduction_edge_in_hse06_ev": 2.53}, {"from_charge": "−3", "to_charge": "−2", "above_valence_edge_in_hse06_ev": 1.71, "below_conduction_edge_in_hse06_ev": 3.17}], "states_in_hse06": [{"charge": "0", "unpaired_electrons": 1, "carriers": "on or beside the defect", "lowest_of_the_charges_tried_at_fermi_levels": "below 0.63 eV", "formation_energy_in_r2scan_ev": 8.54, "bonds_of_the_added_C": "O at 1.25, O at 1.26, O at 1.27 Å", "atoms_with_most_spin": [{"atom": "O67", "spin": 0.72, "from_the_added_atom_angstrom": 1.3, "bonds": "C at 1.27 Å"}, {"atom": "O41", "spin": 0.22, "from_the_added_atom_angstrom": 1.3, "bonds": "C at 1.26, Ta at 2.13 Å"}], "other_minima": [{"uncorrected_energy_over_this_in_hse06_ev": -0.27, "unpaired_electrons": 1, "carriers": "some trapped elsewhere in the film"}], "unpaired_electrons_tried_in_either_method": [1], "starts": {"HSE06": 3, "r²SCAN": 10}, "largest_force_ev_per_angstrom": 0.017, "relaxed_positions_of_atoms_that_moved_over_0.15_angstrom": {"O2": [3.16, 2.11, 7.18], "O3": [4.39, 4.83, -0.4], "O13": [4.12, 9.48, 1.37], "O15": [4.67, 9.25, 9.96], "O16": [3.57, 5.68, 2.96], "O29": [2.65, 3.74, 9.23], "O38": [1.0, 6.02, 2.84], "O41": [5.72, 5.34, 2.55], "O47": [2.49, 7.3, 0.96], "O55": [5.87, 7.08, 11.41], "O67": [5.09, 7.29, 2.91], "O68": [5.82, 7.1, 8.68], "Ta80": [3.01, 3.51, -0.18], "Ta89": [5.59, 8.92, 0.28], "Ta92": [6.15, 5.63, 10.03], "C105": [4.74, 6.08, 2.82]}}, {"charge": "−1", "unpaired_electrons": 0, "lowest_of_the_charges_tried_at_fermi_levels": "above 0.63 eV and below 4.62 eV", "formation_energy_in_r2scan_ev": 8.57, "correction_included_in_hse06_ev": 0.28, "bonds_of_the_added_C": "O at 1.27, O at 1.27, O at 1.28 Å", "unpaired_electrons_tried_in_either_method": [0], "starts": {"HSE06": 2, "r²SCAN": 10}, "largest_force_ev_per_angstrom": 0.031, "relaxed_positions_of_atoms_that_moved_over_0.15_angstrom": {"O2": [3.15, 2.06, 7.07], "O3": [4.35, 4.76, -0.54], "O9": [0.76, 4.08, 7.33], "O11": [3.51, 2.74, 1.47], "O13": [4.03, 9.75, 1.31], "O16": [3.69, 6.03, 2.96], "O24": [10.08, 3.05, 5.91], "O29": [2.62, 3.62, 9.13], "O36": [0.02, 6.78, 10.37], "O38": [1.1, 5.95, 2.77], "O41": [5.83, 5.63, 2.72], "O47": [2.5, 7.39, 0.88], "O52": [0.38, 8.21, 1.49], "O53": [1.64, 4.7, 0.33], "O54": [2.74, 4.34, 5.33], "O55": [5.93, 6.92, 11.29], "O56": [10.25, 5.7, 1.6], "O59": [7.35, 2.86, 2.47], "O63": [5.0, 3.18, 3.78], "O67": [5.06, 7.66, 2.35], "O69": [3.63, 5.45, 7.51], "Ta80": [2.97, 3.47, -0.26], "Ta82": [2.59, 3.86, 7.26], "Ta86": [0.79, 6.32, 0.77], "Ta89": [5.52, 8.75, 0.55], "C105": [4.87, 6.45, 2.67]}}, {"charge": "−2", "unpaired_electrons": 1, "carriers": "some trapped elsewhere in the film", "lowest_of_the_charges_tried_at_fermi_levels": "above 4.62 eV", "formation_energy_in_r2scan_ev": 12.34, "correction_included_in_hse06_ev": 0.66, "bonds_of_the_added_C": "O at 1.27, O at 1.27, O at 1.28 Å", "atoms_with_most_spin": [{"atom": "Ta81", "spin": 0.46, "from_the_added_atom_angstrom": 3.9, "bonds": "O at 1.92, O at 1.99, O at 2.00, O at 2.07, O at 2.08, O at 2.10 Å"}, {"atom": "Ta102", "spin": 0.14, "from_the_added_atom_angstrom": 3.2, "bonds": "O at 1.88, O at 1.90, O at 2.00, O at 2.05, O at 2.07, O at 2.10 Å"}], "other_minima": [{"uncorrected_energy_over_this_in_hse06_ev": 0.1, "unpaired_electrons": 1}], "unpaired_electrons_tried_in_either_method": [1], "starts": {"HSE06": 2, "r²SCAN": 14}, "largest_force_ev_per_angstrom": 0.018, "relaxed_positions_of_atoms_that_moved_over_0.15_angstrom": {"O2": [3.15, 2.08, 7.11], "O3": [4.35, 4.76, -0.54], "O9": [0.75, 4.11, 7.36], "O13": [4.03, 9.76, 1.33], "O16": [3.7, 6.0, 2.99], "O25": [3.88, 6.81, 5.42], "O29": [2.55, 3.63, 9.17], "O38": [1.08, 6.11, 2.83], "O39": [8.75, 1.18, 3.83], "O40": [1.47, 7.43, 5.34], "O41": [5.85, 5.64, 2.73], "O47": [2.51, 7.39, 0.9], "O53": [1.66, 4.7, 0.4], "O55": [5.94, 6.91, 11.3], "O59": [7.36, 2.87, 2.47], "O63": [5.0, 3.19, 3.77], "O67": [5.04, 7.66, 2.34], "O69": [3.67, 5.41, 7.6], "Ta80": [2.96, 3.47, -0.26], "Ta82": [2.59, 3.88, 7.27], "Ta86": [0.79, 6.33, 0.8], "Ta89": [5.51, 8.75, 0.55], "Ta102": [2.26, 5.97, 4.43], "C105": [4.86, 6.45, 2.68]}}, {"charge": "−3", "unpaired_electrons": 0, "carriers": "on or beside the defect", "formation_energy_in_r2scan_ev": 16.63, "correction_included_in_hse06_ev": 1.34, "bonds_of_the_added_C": "O at 1.21, O at 1.36, Ta at 2.27 Å", "other_minima": [{"uncorrected_energy_over_this_in_hse06_ev": -0.35, "unpaired_electrons": 2, "carriers": "some trapped elsewhere in the film"}, {"uncorrected_energy_over_this_in_hse06_ev": -0.34, "unpaired_electrons": 0, "carriers": "some trapped elsewhere in the film"}], "unpaired_electrons_tried_in_either_method": [0, 2], "starts": {"HSE06": 3, "r²SCAN": 22}, "largest_force_ev_per_angstrom": 0.037, "relaxed_positions_of_atoms_that_moved_over_0.15_angstrom": {"O2": [3.13, 2.02, 7.13], "O3": [4.46, 4.75, -0.38], "O4": [6.05, 5.23, 6.11], "O6": [4.62, 9.52, 5.0], "O9": [0.69, 3.98, 7.44], "O12": [9.74, 8.37, 9.35], "O13": [4.11, 9.51, 1.44], "O15": [4.63, 9.24, 10.01], "O16": [3.72, 5.51, 3.11], "O17": [3.02, 0.29, 9.08], "O18": [5.58, 1.25, 1.13], "O19": [4.64, 2.13, 10.02], "O20": [6.23, 4.76, 8.54], "O22": [9.64, -0.05, 6.8], "O25": [3.65, 6.88, 5.24], "O29": [2.66, 3.6, 9.19], "O31": [8.13, 2.24, 7.76], "O34": [7.37, 3.43, 5.04], "O35": [7.21, 9.52, 7.89], "O36": [0.18, 6.75, 10.36], "O38": [1.07, 5.85, 2.78], "O40": [1.38, 7.48, 4.85], "O41": [6.68, 4.95, 1.28], "O42": [2.37, 9.43, 3.44], "O43": [8.51, 7.48, 7.14], "O45": [2.21, 7.82, 9.32], "O47": [2.51, 7.36, 0.95], "O48": [8.14, 6.25, 10.03], "O49": [4.59, 10.54, 7.59], "O50": [6.89, 0.26, 6.31], "O51": [7.13, 3.53, 10.49], "O52": [0.41, 8.2, 1.56], "O53": [1.69, 4.7, 0.37], "O55": [5.91, 7.12, 11.63], "O56": [10.24, 5.71, 1.62], "O58": [3.02, 0.97, 3.69], "O59": [7.43, 2.64, 2.33], "O63": [5.15, 3.17, 3.59], "O64": [3.01, 8.65, 7.14], "O65": [7.74, 8.99, 5.17], "O67": [5.38, 6.99, 3.2], "O68": [6.03, 7.04, 9.11], "O69": [3.52, 5.45, 7.65], "O72": [2.09, 9.99, 10.95], "O73": [10.72, 8.8, 6.8], "O75": [5.62, 7.85, 6.79], "Ta79": [6.77, 4.36, 3.04], "Ta80": [3.06, 3.52, -0.21], "Ta82": [2.53, 3.8, 7.32], "Ta84": [7.93, 7.84, 8.87], "Ta86": [0.82, 6.3, 0.84], "Ta88": [3.12, 9.44, 8.87], "Ta89": [5.58, 8.91, 0.35], "Ta91": [5.26, 6.13, 7.49], "Ta92": [6.49, 5.46, 10.55], "Ta93": [7.14, 3.68, 6.82], "Ta99": [0.31, 7.81, 8.82], "Ta103": [6.14, 9.56, 6.13], "C105": [5.04, 5.83, 3.18]}}]}